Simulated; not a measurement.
{"material": "amorphous Sn₄₇Zn₄₀In₁₃ oxide", "nominal_atomic_percent": {"In": 5.13, "O": 60.55, "Sn": 18.54, "Zn": 15.78}, "how_its_cells_were_made": "The learned potential PET-MAD-S 1.6 cooled 6 melts of about 100 atoms (starting temperature 3100 to 3800 K) at 69 to 650 K/ps, with its pressure corrected to DFT's, to 45% of their starting temperature, and then to 300 K in a few ps. VASP, in r²SCAN+rVV10 without spin, then relaxed each glass's atoms and volume at 0 K. Springs kept the hot anions from pairing. So fast a quench leaves more disorder than a real glass has, and the composition may really crystallise or unmix.", "cell": "Number 4 of 6. One cell's values scatter about the glass's.", "atoms_in_the_cell": {"In": 4, "O": 60, "Sn": 19, "Zn": 16}, "structure": {"method": "A learned potential's quench, last relaxed in r²SCAN+rVV10 by our DFT code.", "cubic_cell_side_angstrom": 10.859, "positions_angstrom": {"In": [[7.69, 7.36, 2.63], [0.9, 9.81, 3.29], [4.22, 7.85, 7.84], [0.16, 2.36, 2.2]], "O": [[3.49, 6.73, 6.26], [8.18, 10.52, 8.55], [1.04, 4.18, 2.81], [1.87, 5.94, 4.47], [7.26, 0.57, 2.73], [8.96, 3.48, 0.38], [2.03, 9.45, 5.2], [8.0, 4.54, 6.34], [5.28, 6.49, 8.88], [6.91, 5.77, 3.71], [6.25, 3.03, 1.8], [4.79, 9.48, 4.29], [9.18, 2.58, 3.09], [1.0, 6.66, 1.37], [3.78, 2.36, 10.41], [4.9, 3.92, 4.05], [6.08, 3.66, 9.66], [2.8, 8.3, 2.74], [9.81, 1.84, 5.75], [3.01, 5.45, 10.46], [5.3, 9.43, 6.81], [7.86, 10.75, 5.89], [3.1, 0.99, 7.27], [8.63, 2.39, 8.25], [10.77, 7.94, 3.79], [7.22, 8.19, 9.34], [10.77, 1.04, 8.89], [7.88, 8.11, 4.68], [4.11, 8.23, 0.4], [0.2, 4.46, 6.88], [2.79, 9.3, 7.78], [7.15, 0.95, 0.05], [9.76, 0.99, 0.93], [0.99, 6.84, 7.63], [10.52, 9.15, 9.8], [9.74, 5.33, 4.55], [0.04, 4.47, 9.64], [5.04, 10.64, 9.55], [10.18, 9.55, 6.97], [9.42, 6.21, 1.79], [8.68, 8.71, 1.31], [2.24, 10.84, 10.61], [1.56, 0.83, 2.59], [8.22, 5.03, 8.93], [4.48, 0.42, 1.91], [4.34, 1.31, 5.05], [6.24, 8.73, 1.79], [8.88, 7.08, 7.34], [0.59, 9.49, 1.25], [3.49, 2.71, 2.46], [3.91, 5.68, 2.4], [2.99, 4.07, 8.08], [9.65, 6.82, 10.01], [1.18, 2.45, 0.34], [2.63, 3.64, 5.51], [6.8, 6.09, 0.81], [9.92, 10.57, 3.95], [6.89, 2.32, 4.63], [5.44, 4.12, 6.79], [5.82, 1.74, 7.85]], "Sn": [[3.68, 10.43, 5.89], [7.06, 3.5, 7.86], [5.56, 1.69, 9.96], [8.0, 2.1, 1.46], [8.48, 1.07, 4.35], [2.96, 4.29, 3.59], [0.15, 6.0, 3.25], [0.24, 0.06, 10.64], [5.31, 1.99, 3.34], [2.94, 6.76, 1.06], [10.38, 7.92, 0.72], [2.84, 1.43, 1.08], [4.44, 9.33, 2.27], [4.02, 2.69, 6.71], [10.22, 5.7, 8.23], [9.4, 0.71, 7.36], [2.04, 5.29, 6.62], [9.0, 8.71, 8.6], [8.51, 5.36, 0.1]], "Zn": [[1.88, 3.92, 10.01], [9.76, 3.74, 5.61], [6.53, 4.27, 5.0], [8.26, 6.29, 5.32], [5.79, 4.93, 2.31], [1.1, 8.74, 7.04], [7.11, 6.53, 8.31], [7.48, 10.17, 1.15], [6.54, 9.39, 5.22], [9.55, 9.03, 5.06], [5.95, 7.7, 10.74], [6.32, 10.58, 8.04], [4.45, 4.75, 9.36], [3.19, 10.83, 8.97], [2.88, 7.65, 4.61], [10.02, 2.75, 9.62]]}}, "density": {"method": "The volume that VASP's r²SCAN+rVV10 gave after the learned potential's quench.", "known_error": "It was 4% from the measured density (root mean square) in 45 oxide glasses and dense films.", "g_per_cm3": 6.12}, "thermal_conductivity": {"method": "Calculated by the harmonic theory of Allen and Feldman, in r²SCAN+rVV10 without spin, by our plane-wave PAW DFT code. That relaxed the cell's atoms again at its volume, to 0.003 eV/Å, and found its force constants by perturbation theory, at 500 eV and Γ. They were interpolated to 4×4×4 wavevectors, with the long-ranged forces of the Born charges. A mode's diffusivity sums its couplings to the others by the heat flux, and we gave that sum's delta function a Gaussian's standard deviation of 1 meV, which is four spacings of the lower half of the modes. The modes have Bose–Einstein statistics, and the structure is frozen at every temperature. Anharmonicity, the long free paths of sound waves, any electrons' heat and a film's interfaces are left out.", "known_error": "It usually reads low, and it failed its check on films. For about 55 bulk oxide glasses at room temperature, it gave a median 0.8 of the measured value, and 0.65 to 1.1 for eight in ten. About a quarter of those were measured as diffusivities, which we multiplied by our own heat capacities. For 19 oxide and nitride films the median was 0.8 too, but that range was 0.5 to 1.6, and it predicted the changes between one laboratory's films no better than assuming none. In–Zn and In–Ga–Zn oxides read 0.45 to 0.75, and no oxide of Hf or Zr could be checked. Other temperatures are nearly unchecked, and the cold values can be much lower still, as Si₃N₄'s was at 100 K.", "at_300_k_w_per_m_k": 0.752, "along_x_y_and_z_at_300_k_w_per_m_k": [0.775, 0.808, 0.674], "by_temperature_w_per_m_k": {"100 K": 0.422, "150 K": 0.555, "200 K": 0.646, "250 K": 0.709, "300 K": 0.752, "400 K": 0.805, "500 K": 0.834, "600 K": 0.851}}, "dielectric_response": {"method": "Perturbation theory in r²SCAN+rVV10 by our DFT code, on a shifted 2×2×2 mesh, with the ions' part from the harmonic modes at Γ. One soft mode can dominate that part in a cell.", "known_error": "These weren't themselves checked against measurements. In 356 oxide cells both constants were a median 2% above those of a method in VASP, whose static constant erred by about 25% against measured oxides. That one was 1.6 to 1.8 times too high for five of nine films with much La or Zr, and only 0.4 to 0.6 of the four highest measured constants, those of Nb₂O₅, SrTa₂O₆, LaLuO₃ and a bismuth borate.", "electronic_dielectric_constant": 4.21, "static_dielectric_constant": 13.1, "mean_born_charges_e": {"In": 3.19, "O": -2.05, "Sn": 3.96, "Zn": 2.18}}, "notes_on_the_results": {"remarks": ["2 of the 6 melts showed Bragg peaks at first, and ended amorphous only when cooled again, faster."]}, "run_times": ["r²SCAN+rVV10 relaxation, perturbation theory with a field and Allen–Feldman sums in our DFT code (99 atoms): 726 s on 16 vCPUs (AMD EPYC)."]}